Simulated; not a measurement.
{"formula": "SrCaHgP2", "space_group": "Cmc2_1", "property": "band gap", "method": {"name": "HSE06, without phonons or spin–orbit coupling, but for the values that name the coupling", "program": "dft", "known_error": "In our tests on 150 semiconductors to which it gave 1 to 4 eV, HSE06 missed the measured gap by 0.3 eV on average, and was up to about 1 eV too narrow in ionic ones."}, "notes": ["The change that spin–orbit coupling makes to the gap is from HSE06 made self-consistent with it."], "values": {"band_gap_eV": 1.2, "gap_type": "direct", "valence_top_at": "Γ", "conduction_bottom_at": "Γ", "least_direct_gap_eV": 1.2, "band_gap_with_spin_orbit_eV": 1.2, "least_direct_gap_with_spin_orbit_eV": 1.2}, "structure": {"cell": {"a": 4.248, "b": 16.792, "c": 6.859}, "sites": [["Sr", "4a", 0, 0.198, 0], ["Ca", "4a", 0, 0.0277, 0.3199], ["Hg", "4a", 0, 0.3989, 0.1561], ["P", "4a", 0, 0.1735, 0.5334], ["P", "4a", 0, 0.4407, 0.5315]], "relaxed_in": "r²SCAN+rVV10", "starting_structure": "a calculated one from the Open Quantum Materials Database"}, "ground_state": {"method": "r²SCAN+rVV10", "program": "dft", "energy_above_hull_meV_per_atom": 0, "band_gap_eV": 0.84, "band_gap_with_spin_orbit_eV": 0.85, "magnetic_order": "none"}, "run_times": {"this_property": ["HSE06 single point, 2 runs (10 atoms): 14 s (36 k-points) and 19 s (80 k-points) on 16 vCPUs.", "HSE06+SOC single point (10 atoms, 36 k-points): 48 s on 16 vCPUs (AMD EPYC).", "Together these used 22 vCPU-minutes."]}}